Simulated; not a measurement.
{"fragment": "SiH4", "formula": "SiH4", "covered_by": "Ir*, 30 in the cell, or 19.1 a nm²", "face": "IrSi(011)", "about": "Part of a network of reactions for the thermal atomic layer deposition of IrSi on itself. The slab was cut from the crystal at rev-vdW-DF2's lattice (a = 5.556, b = 3.295, c = 6.265 Å), and is 7.4 Å thick, with its lowest 50% of atoms held and Si outermost. In rev-vdW-DF2 it had the lowest surface energy, by only 1 to 3%, of 38 endings of 9 low-index faces that aren't polar, each in its smallest cell, at chemical potentials midway between those of the film's equilibria with its two neighbouring solids. In rev-vdW-DF2's tests of this slab with Cl, CO and an adatom, a finer k-mesh than the energies' moved an energy of adsorption by up to 0.03 eV (1.6%), and more held layers by 0.07 eV (4.1%), where the percentages are of those energies' mean size.", "method": "Plane-wave PAW DFT in our DFT code. rev-vdW-DF2 made the structures and vibrations, from starts that learned potentials proposed, and r²SCAN+rVV10, optB88-vdW and RPBE are single points on those structures. optB88-vdW is close kin to rev-vdW-DF2, so their agreement shows little. RPBE has no dispersion, so it binds large fragments too weakly, to the slab and to each other. A star marks what is adsorbed. Energies are electronic, with no zero-point energy unless they say so. PET-MAD ran with D3 dispersion. The slab is Ir48Si48, with its lowest 48 atoms held, in a cell of 1.57 nm² by 27.5 Å, with a dipole correction. Its k-mesh is 2×2 shifted for structures and 2×2 shifted for energies, which are extrapolated from a Gaussian smearing of 0.2 eV. Each energy had a search for lower electronic states. rev-vdW-DF2's also tested for a magnet, and the other methods have spin only where it found one. In a bond or a structure the slab's atoms are marked (s) and the layer's (l), and z is from the slab's highest atom under the layer alone. Atoms count as bonded within 1.22 times the sum of their covalent radii plus 0.1 Å, and hollows of different stacking aren't told apart. The layer serves as the surface. Its atoms stay near their places in the lowest arrangement found in which all touch the slab, and none of the slab's moves by over about 1.8 Å. Each energy is taken against that layer alone. Whatever the equation names is added to the whole layer. Whether such a layer would form, or last at a process's temperature, isn't tested here.", "the_layer_alone_in_rev-vdW-DF2": {"copies_by_their_bonds": {"Ir to 1 Si": 10, "Ir to 1 Ir and 2 Si": 6, "no bond to the slab": 4, "Ir to 1 Ir": 2, "Ir to 1 Ir and 1 Si": 2, "Ir to 2 Ir and 1 Si": 2, "Ir to 4 Ir and 2 Si": 2, "Ir to 4 Ir and 3 Si": 2}, "contacts_of_bonding_length_between_copies": {"Ir–Ir": 92}}, "known_errors": ["Against 9 binding energies of H, O and small molecules on Ru, Rh and Ir, derived from measurements, the mean absolute error was 0.33 eV (29% of the mean size) in rev-vdW-DF2, 0.49 (43%) in r²SCAN+rVV10, 0.33 (29%) in optB88-vdW and 0.29 (25%) in RPBE. In rev-vdW-DF2, all of them were too strong. RPBE's error is mostly that of NH₃ and two alkanes, which it binds too weakly or not at all. In rev-vdW-DF2, 7 differences between them of over 0.2 eV (0.61 on average) were 25% off, and 100% had the right sign. So rev-vdW-DF2 missed our pass mark (0.2 eV and 25%, with differences under 50% off and 85% right in sign). Trends between faces are barely tested. No measured case had a halogen, a precursor or a large ligand, or was on Mo or a compound.", "That check is of clean faces. Among spectators only two values were checked, water's binding among O on Ru and CO's barrier to burning among O on Rh (with 0.44 of a layer, against the measured 0.5), and the mean absolute error was 0.18 eV (20% of the mean size) in rev-vdW-DF2, 0.33 (37%) in r²SCAN+rVV10, 0.18 (21%) in optB88-vdW and 0.27 (30%) in RPBE. These are too few for a pass.", "A lower arrangement may exist. A fragment that is no step's reactant has seldom had such a start.", "Of 161 random states and tops on covered faces, a search twice as long from another seed found one lower by over 0.1 eV for 29 (18%), by 1.12 eV at most, and only a higher one for 25. It found one for 1 of the 2 that had none.", "In 14 random cases with no spin in the narrower cells, VASP's r²SCAN+rVV10 gave the saddles' heights over their two ends within 0.008 eV of this program's on average (1.0% of their mean size), and 0.04 eV at worst."], "search": "The learned potential PET-MAD relaxed 32 starts. The starts brought the free molecule down onto the layer, so a lower form may lie behind a barrier. Another learned potential relaxed the lowest again, with more starts. DFT relaxed 4 of the proposed structures.", "outcome": "No minimum was found in which it and the layer both stay whole. In rev-vdW-DF2 the lowest of the starts that broke gave SiH* + 3 H*.", "run_times": ["a search for a fragment's layers with the learned potential PET-MAD (132 atoms): 4,849 s on 16 vCPUs (AMD EPYC).", "anneals by molecular dynamics, and relaxations with a learned potential, and not DFT (126 atoms): 136 s on one shared H100.", "relaxations with a learned potential, and not DFT, 2 runs (126 to 131 atoms): 2 to 27 s each on one shared H100.", "rev-vdW-DF2 relaxation of a slab in our DFT code, 8 runs (126 to 131 atoms): 438 to 2,671 s each on 16 vCPUs (AMD EPYC, Intel Xeon).", "rev-vdW-DF2 single point on a slab in our DFT code, with a search for lower electronic states, 3 runs (126 atoms): 56 to 1,202 s each on 16 vCPUs (AMD EPYC, Intel Xeon).", "a search for a fragment's poses with the learned potential PET-MAD (131 atoms): 337 s on 16 vCPUs (AMD EPYC).", "r²SCAN+rVV10 single point on a slab in our DFT code, with a search for lower electronic states (126 atoms): 240 s on 16 vCPUs (AMD EPYC).", "optB88-vdW single point on a slab in our DFT code, with a search for lower electronic states (126 atoms): 52 s on 16 vCPUs (AMD EPYC).", "RPBE single point on a slab in our DFT code, with a search for lower electronic states (126 atoms): 150 s on 16 vCPUs (Intel Xeon)."]}